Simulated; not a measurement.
{"formula": "CdSnSbAs", "space_group": "R3m", "property": "optical response and colour of a metal", "method": {"name": "r²SCAN+rVV10", "program": "dft", "known_error": "In our tests on 21 metals, its reflectance near 633 nm missed the measured one by 4 percentage points in the median, but by 19 to 28 in copper, TiN and AuAl₂, and in an earlier test by 38 in VN."}, "notes": ["The spectrum is that of independent particles, without local fields or spin–orbit coupling. The free electrons' damping isn't calculated, but taken as 0.1 eV. The transitions between bands are smeared by 0.1 eV, and their lifetimes, which would smooth peaks and dips, are left out.", "A reflectance is a flat surface's at normal incidence, and the colour is that of its mirror reflection in daylight. They and ε are means over polarisations. The film is free-standing and has that mean ε, and the sunlight is AM1.5G. The sphere is far smaller than the wavelength, and a value for a range is a mean over photon energy. The dip is the lowest clear local minimum from 390 to 750 nm, and its place is only rough."], "caution": "Some of these results are doubtful; see the notes after them.", "values": {"unscreened_plasma_energy_of_free_electrons_eV": null, "polarisation_of_plasmon_and_onset": "none, as they are those of the mean ε", "lowest_plasmon_eV": null, "interband_onset_eV": null, "reflectance_percent": {"450 nm": 41, "550 nm": 36, "633 nm": 37, "650 nm": 38}, "permittivity_at_633_nm": {"ε1": 11, "ε2": 9.7}, "dip_in_reflectance": {"wavelength_nm": 550, "reflectance_percent": 36}, "interband_ε2": {"0.5 eV": 2.5, "0.75 eV": 2.3, "1 eV": 3.7, "1.25 eV": 8.9, "1.5 eV": 12, "2 eV": 9.4, "3 eV": 15, "5 eV": 8.8}, "colour_CIELAB": {"L*": 67, "a*": 3, "b*": -6, "C*": 6}, "sunlight_absorbed_by_an_opaque_piece_percent": 60, "daylight_through_a_10_nm_film_percent": 40, "width_of_hyperbolic_range_eV": 0.0, "absorption_of_a_small_sphere_in_water_um2_per_um3": {"400 to 700 nm": 7.8, "700 to 1350 nm": 2.9}, "mean_interband_ε2_from_800_to_2500_nm": 5.8}, "structure": {"cell": {"a": 4.454, "c": 21.735}, "sites": [["Cd", "3a", 0, 0, 0], ["Sn", "3a", 0, 0, 0.4722], ["Sb", "3a", 0, 0, 0.8637], ["As", "3a", 0, 0, 0.3542]], "relaxed_in": "r²SCAN+rVV10", "starting_structure": "a calculated one from the Alexandria database"}, "ground_state": {"method": "r²SCAN+rVV10", "program": "dft", "energy_above_hull_meV_per_atom": 22, "magnetic_order": "none"}, "notes_on_the_results": {"notes": ["In this method it is a semimetal, whose few free carriers depend on how the Fermi level is smeared. Their plasma energy comes out about 0.4 eV (0.4 across c and 0.3 along c), which is too rough to count as a value, and the plasmon gets none either.", "Up to 8 eV, the mean ε₂ of the transitions between bands has local peaks of 12 at 1.6 eV and 18 at 3.2 eV. It is already over 1 at 0.3 eV, the lowest energy that is looked at, so no onset is given.", "The absorption of a small sphere of it in water has no strong, clear peak between 0.5 and 5 eV, but rises to 59 μm² per μm³ by 5 eV. The sphere's plasmon needs ε₁ near −3.5 and a small ε₂.", "From 4.17 eV to 4.43 eV, ε₁ is negative for one polarisation and positive for another. But to count as hyperbolic it has to be larger in size than ε₂ in both, and no such range is 0.05 eV wide. Within that stretch it comes nearest at 4.21 eV, where ε is 0.92 + 13i across c and −1.4 + 19i along c.", "The remaining notes are on the crystal's structure and ground state.", "The ground state's bands, in r²SCAN+rVV10, touch or overlap only slightly, and that functional can close a real gap."]}, "run_times": {"this_property": ["r²SCAN+rVV10 single point with independent-particle optics (4 atoms, 500 k-points, 35 empty bands): 20 min on 4 vCPUs (AMD EPYC)."]}}